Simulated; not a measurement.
{"formula": "Tl4CrI6", "space_group": "Cccm", "property": "effective masses", "method": {"name": "r²SCAN+U+rVV10 without spin–orbit coupling or phonons, as the bare bands' conductivity masses, averaged over each edge's carriers at 300 K", "program": "The DFT code and BoltzTraP2 26.3.1"}, "notes": ["A carrier's mass is the harmonic mean over directions.", "The distance to the next band is the least at one k-point, among the states within 0.1 eV of the edge.", "The masses are averaged over magnetic domains.", "Spin–orbit coupling on its heavy atoms can change the masses markedly.", "The moments are held in their order, which a real crystal may have lost at 300 K. Another order, even of nearly the same energy, can halve or double a heavy mass.", "These masses can depend strongly on the U, and with the same U two codes differed by a quarter in one of our tests. Real carriers in such a crystal may hop as small polarons, which are left out.", "The remaining notes are on the crystal's structure and ground state.", "In our tests on five chlorides and bromides, the gap in r²SCAN with a U was up to 1.5 eV too narrow.", "r²SCAN+U+rVV10 can choose the wrong magnetic order, or give one to a crystal that really has none."], "caution": "Some of these results are doubtful; see the notes after them.", "values": {"electron_mass_mₑ": 5.3, "electron_masses_by_direction_mₑ": {"along a": 3.4, "along c": 5.1, "along b": 12}, "electron_density_of_states_mass_mₑ": 3.7, "effective_density_of_conduction_states_at_300_K_per_cm3": 1.8e+20, "distance_to_the_next_conduction_band_of_its_spin_eV": 0.0, "hole_mass_mₑ": 10, "hole_masses_by_direction_mₑ": {"along b": 6.5, "along c": 11, "along a": 23}, "hole_density_of_states_mass_mₑ": 7.2, "effective_density_of_valence_states_at_300_K_per_cm3": 4.8e+20, "distance_to_the_next_valence_band_of_its_spin_eV": 0.0}, "structure": {"cell": {"a": 12.61, "b": 13.066, "c": 9.657}, "sites": [["Tl", "8g", 0.1475, 0, 0.25], ["Tl", "8h", 0, 0.3609, 0.25], ["Cr", "4e", 0.25, 0.25, 0], ["I", "8k", 0.25, 0.25, 0.2844], ["I", "8l", 0.0375, 0.1741, 0], ["I", "8l", 0.1651, 0.4836, 0]], "relaxed_in": "r²SCAN+U+rVV10 (U = 1 eV on Cr)", "starting_structure": "a measured one from the Crystallography Open Database"}, "ground_state": {"method": "r²SCAN+U+rVV10", "program": "dft", "energy_above_hull_meV_per_atom": 0, "magnetic_order": "antiferromagnetic"}, "notes_on_the_results": {"notes": ["The gap of these bands, 1.22 eV, is well under HSE06's, 2.47, but HSE06 can overstate the gaps of such compounds, so either may be the nearer.", "The magnetic cell is twice as large as the crystal's primitive cell. That folds the bands, so the next band can be the same one, brought from another wavevector.", "The remaining notes are on the crystal's structure and ground state.", "The spins lie 7.9 Å or more apart and hardly couple, so they would be paramagnetic at all but the lowest temperatures."], "on_the_method": {"known_error": "We have no test on magnets or on bands as narrow as its electrons' and holes', whose masses depend strongly on the functional and the U, and whose real carriers often hop as small polarons."}}, "run_times": {"this_property": ["r²SCAN+U+rVV10 single point with band energies, 10 runs (44 atoms, 32 k-points, spin-polarised): from 1.8 min (bands at 1 k-point) to 10 min (bands at 160 k-points) on 16 vCPUs (AMD EPYC), summing to 58 min.", "BoltzTraP2, band interpolation and Boltzmann transport (44 atoms, 8 bands, 441 irreducible k-points): 7 s on 4 vCPUs (AMD EPYC).", "Together these used 15 vCPU-hours."]}}